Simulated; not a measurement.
{"formula": "CsInBr3", "space_group": "P-1", "property": "Bader charges", "method": {"name": "r²SCAN+rVV10, with Bader's analysis of the density", "program": "our DFT code", "known_error": "In our tests on over 100 crystals, our DFT code's and VASP's mean charges of an element differed by 0.01 e in the median, and by about 0.3 e at most, in perchlorates, where our DFT code's match a calculation with all the electrons."}, "notes": ["A Bader charge is not an oxidation state: in a salt it's usually smaller, and in an alloy it also counts how the atoms share the space.", "Our own script averages the atoms' charges, and gives any maximum of the density on a bond between two like atoms of a non-metal or metalloid to those atoms.", "The remaining notes are on the crystal's structure and ground state.", "The gap of a halide in r²SCAN+rVV10 is typically 25 to 35% too narrow, by our tests."], "structure": {"cell": {"a": 6.074, "b": 7.888, "c": 9.103, "alpha": 103.92, "beta": 95.96, "gamma": 100.98}, "sites": [["Cs", "2i", 0.1865, 0.1774, 0.3235], ["In", "2i", 0.3316, 0.3965, 0.8804], ["Br", "2i", 0.0401, 0.7487, 0.0412], ["Br", "2i", 0.2477, 0.5509, 0.6661], ["Br", "2i", 0.384, 0.1023, 0.6961]], "relaxed_in": "r²SCAN+rVV10", "starting_structure": "a calculated one from the Alexandria database"}, "values": {"mean_charges_e": {"Cs": 0.86, "In": 1.04, "Br": -0.63}, "mean_basin_volumes_Å3": {"Cs": 39.1, "In": 23.6, "Br": 41.7}}, "ground_state": {"method": "r²SCAN+rVV10", "program": "our DFT code", "energy_above_hull_meV_per_atom": 32, "magnetic_order": "none"}, "notes_on_the_results": {"notes": ["The basins leave out 8% of the cell, where the density is under 0.001 electrons per bohr³.", "The remaining notes are on the crystal's structure and ground state.", "Another structure of this formula, one built by analogy with a form of KInBr₃, in space group P-3, lies 23 meV per atom below the crystal."]}, "run_times": {"this_property": ["Our DFT code, r²SCAN+rVV10 single point with Bader charges (10 atoms, 112 k-points): 14 s on 16 vCPUs (AMD EPYC)."]}}